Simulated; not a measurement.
{"formula": "Ca3Zr2TaN6", "space_group": "C2/m", "property": "Bader charges", "method": {"name": "r²SCAN, with Bader's analysis of the density", "program": "our DFT code", "known_error": "In our tests on over 100 crystals, our DFT code's and VASP's mean charges of an element differed by 0.01 e in the median, and by about 0.3 e at most, in perchlorates, where our DFT code's match a calculation with all the electrons."}, "notes": ["A Bader charge is not an oxidation state: in a salt it's usually smaller, and in an alloy it also counts how the atoms share the space.", "Our own script averages the atoms' charges, and gives any maximum of the density on a bond between two like atoms of a non-metal or metalloid to those atoms.", "Electrons between the atoms, as in an electride, count as an atom's unless the density has a maximum there.", "The values leave out spin–orbit coupling."], "values": {"mean_charges_e": {"Ca": 1.4, "Zr": 2.25, "Ta": 2.47, "N": -1.86}, "mean_basin_volumes_Å3": {"Ca": 11.5, "Zr": 11.0, "Ta": 10.5, "N": 14.4}}, "structure": {"cell": {"a": 5.644, "b": 9.773, "c": 5.879, "beta": 108.7}, "sites": [["Ca", "2a", 0, 0, 0], ["Ca", "4g", 0, 0.3331, 0], ["Zr", "4h", 0, 0.1666, 0.5], ["Ta", "2d", 0, 0.5, 0.5], ["N", "4i", 0.2495, 0, 0.7129], ["N", "8j", 0.2317, 0.3393, 0.7131]], "relaxed_in": "r²SCAN", "starting_structure": "a calculated one from the Alexandria database"}, "ground_state": {"method": "r²SCAN", "program": "our DFT code", "energy_above_hull_meV_per_atom": 0, "magnetic_order": "none"}, "notes_on_the_results": {"notes": ["The remaining notes are on the crystal's structure and ground state.", "The ground state's Fermi level lies about 1.1 eV above a gap of about 0.7 eV, with 1 electron between them for every 12 atoms."]}, "run_times": {"this_property": ["Our DFT code, r²SCAN single point with Bader charges (12 atoms, 576 k-points): 11 s on 16 vCPUs (AMD EPYC)."]}}